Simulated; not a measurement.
{"formula": "Li2MgSiSe4", "space_group": "Pmn2_1", "property": "electric field gradients and quadrupole couplings", "method": {"name": "r²SCAN", "program": "dft", "known_error": "In our tests on 74 crystals, 83 quadrupole couplings of various elements lay typically 10% from the measured ones, and within 25% four times in five, though small ones can be far off."}, "notes": ["The gradients are for atoms at rest. Vzz is the tensor's principal value of largest size. A coupling is the size of eQVzz/h, for the isotope's tabulated quadrupole moment Q (Stone, IAEA, INDC(NDS)-0833, 2021). A site's number counts its element's sites in the structure's order.", "The remaining notes are on the crystal's structure and ground state.", "The gap in r²SCAN is typically 20 to 30% too narrow, by our tests."], "caution": "Some of these results are doubtful; see the notes after them.", "values": {"sites": {"Li": {"Vzz_1e21_V_per_m2": -0.043, "asymmetry": 0.9, "isotope": "7Li", "quadrupole_coupling_size_MHz": 0.041, "highest_NQR_line_MHz": 0.023}, "Mg": {"Vzz_1e21_V_per_m2": 0.39, "asymmetry": 0.29, "Vzz_axis": "at 72° to its shortest bond (to Se)", "isotope": "25Mg", "quadrupole_coupling_size_MHz": 1.88, "highest_NQR_line_MHz": 0.556}, "Si": {"Vzz_1e21_V_per_m2": 0.153, "asymmetry": 0.56}, "Se1": {"Vzz_1e21_V_per_m2": 29.0, "asymmetry": 0.46}, "Se2": {"Vzz_1e21_V_per_m2": 29.5, "asymmetry": 0.4}, "Se3": {"Vzz_1e21_V_per_m2": 28.3, "asymmetry": 0.33}}}, "structure": {"cell": {"a": 7.969, "b": 7.171, "c": 6.613}, "sites": [["Li", "4b", 0.2445, 0.1715, 0], ["Mg", "2a", 0, 0.3557, 0.495], ["Si", "2a", 0, 0.6724, 1.0002], ["Se", "2a", 0, 0.373, 0.8878], ["Se", "2a", 0, 0.6841, 0.3444], ["Se", "4b", 0.2311, 0.8287, 0.8854]], "relaxed_in": "r²SCAN", "starting_structure": "a calculated one from the Alexandria database"}, "ground_state": {"method": "r²SCAN", "program": "dft", "energy_above_hull_meV_per_atom": 0, "magnetic_order": "none"}, "notes_on_the_results": {"notes": ["Where the asymmetry is near 1, Vzz's sign and axis say little."]}, "run_times": {"this_property": ["r²SCAN single point with electric field gradients (16 atoms, 120 k-points): 43 s on 4 vCPUs (Intel Xeon)."]}}